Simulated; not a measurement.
{"formula": "SrPtGe", "space_group": "P-6m2", "property": "electric field gradients and quadrupole couplings", "method": {"name": "r²SCAN", "program": "dft", "known_error": "These runs use's own PAW data, which differ from the ground state's."}, "notes": ["The gradients are for atoms at rest. Vzz is the tensor's principal value of largest size. A coupling is the size of eQVzz/h, for the isotope's tabulated quadrupole moment Q (Stone, IAEA, INDC(NDS)-0833, 2021).", "Spin–orbit coupling is left out, which can move the gradients at and beside Pt. In our tests it moved some heavy elements' by next to nothing, and Bi's in Bi₂Se₃ by over half.", "We haven't compared a gradient at Pt with measurement, so the known error doesn't cover it."], "caution": "Some of these results are doubtful; see the notes after them.", "structure": {"cell": {"a": 4.263, "c": 4.598}, "sites": [["Sr", "1a", 0, 0, 0], ["Pt", "1d", "1/3", "2/3", 0.5], ["Ge", "1f", "2/3", "1/3", 0.5]], "relaxed_in": "r²SCAN", "starting_structure": "a calculated one from the Alexandria database"}, "values": {"sites": {"Sr": {"Vzz_1e21_V_per_m2": -4.44, "asymmetry": 0.0, "isotope": "87Sr", "quadrupole_coupling_size_MHz": 32.7, "highest_NQR_line_MHz": 5.46}, "Pt": {"Vzz_1e21_V_per_m2": 22.1, "asymmetry": 0.0, "Vzz_axis": "along c"}, "Ge": {"Vzz_1e21_V_per_m2": 7.42, "asymmetry": 0.0, "isotope": "73Ge", "quadrupole_coupling_size_MHz": 35.2, "highest_NQR_line_MHz": 5.86}}}, "ground_state": {"method": "r²SCAN", "program": "dft", "energy_above_hull_meV_per_atom": 85, "magnetic_order": "none"}, "notes_on_the_results": {"notes": ["By Löwdin's projections in the DFT code, Pt's d orbitals hold 9.03 electrons, and dxy + dx²−y² − (dxz + dyz)/2 − dz² is −0.16, with z along the axis of Vzz. These counts move charge from anions to cations, so they compare only between sites with like neighbours, and to about 0.03 electron. A positive imbalance makes Vzz more positive, but uneven p orbitals, which aren't counted, often outweigh it.", "The gradient at Pt is what is left of large parts that cancel.", "At Sr and Ge, a coarser mesh of k-points may change the gradient by up to a quarter, or by 0.04 × 10²¹ V/m² where it is small.", "The remaining notes are on the crystal's structure and ground state.", "The crystal lies 85 meV per atom above another structure of this formula, one from the Materials Project in space group P2_13."]}, "run_times": {"this_property": ["r²SCAN single point with electric field gradients (3 atoms, 16,224 k-points): 56 s on 4 vCPUs (Intel Xeon).", "r²SCAN single point with electric field gradients on a coarser k-mesh as a check (3 atoms, 6,498 k-points): 74 s on 4 vCPUs (Intel Xeon).", "r²SCAN single point (3 atoms, 3,840 k-points): 39 s on 4 vCPUs (Intel Xeon).", "Together these used 11 vCPU-minutes."]}}